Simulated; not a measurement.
{"formula": "La2Pd4ZnSi3", "space_group": "P-4m2", "property": "relaxed structure and formation energy", "method": {"name": "r²SCAN", "program": "dft", "known_error": "On alloys and other crystals with few anions or none in our tests, it missed measured formation enthalpies by 0.05 eV per atom and volumes by 1.5% on average. Its competing phases and elements may have used any of our builds. Put on one zero, their energies agreed within 0.13 meV per atom in nine of ten, but about one magnetic run in fifty ended in another state."}, "notes": ["A learned potential took the relaxation's first steps, and DFT finished it. No distortion of lower symmetry was looked for, except any that an order of spins or orbitals brings, so the crystal may be unstable against one.", "The hull is built from a list of measured and predicted phases of these elements, in the same method. Most of those were relaxed by a learned potential and then loosely by DFT, which in a few left the potential's cell as it was.", "In our tests the cohesive energies of 22 transition metals missed by 0.4 eV per atom on average, and a compound carries its elements' errors in proportion.", "The states at the Fermi level are averaged over about 0.1 eV.", "A label such as Pd1 counts that element's sites, in the structure's order.", "Our list of phases has no other structure of this formula, so none was compared."], "structure": {"cell": {"a": 4.311, "c": 9.982}, "sites": [["La", "2g", 0, 0.5, 0.2523], ["Pd", "1a", 0, 0, 0], ["Pd", "1b", 0.5, 0.5, 0], ["Pd", "2g", 0, 0.5, 0.6286], ["Zn", "1c", 0.5, 0.5, 0.5], ["Si", "1d", 0, 0, 0.5], ["Si", "2g", 0, 0.5, 0.8738]], "relaxed_in": "r²SCAN", "before_relaxation": {"source": "a calculated one from the Alexandria database", "space_group": "P-4m2", "cell": {"a": 4.322, "c": 10.062}, "sites": [["La", "2g", 0, 0.5, 0.2529], ["Pd", "1a", 0, 0, 0], ["Pd", "1b", 0.5, 0.5, 0], ["Pd", "2g", 0, 0.5, 0.6313], ["Zn", "1c", 0.5, 0.5, 0.5], ["Si", "1d", 0, 0, 0.5], ["Si", "2g", 0, 0.5, 0.8744]]}}, "values": {"formation_energy_eV_per_atom": -0.898, "energy_above_hull_meV_per_atom": 7, "cohesive_energy_eV_per_atom": 4.87, "band_gap_eV": 0.0, "states_at_fermi_level_per_eV_per_atom": 0.49, "unenhanced_sommerfeld_coefficient_mJ_per_K2_per_mol_of_atoms": 1.16, "density_g_per_cm3": 7.64, "volume_Å3_per_atom": 18.55, "magnetic_order": "none", "dimensions_of_bonding": 3, "is_polar": false, "nearest_neighbours_Å": {"Pd–Si": 2.45, "Pd–Zn": 2.51, "La–Pd": 3.27}, "neighbours": {"La": "8 Pd (4 at 3.27 and 4 at 3.31 Å), 2 Zn at 3.28 Å and 6 Si (2 at 3.28 and 4 at 3.30 Å) [1 more Si at 3.78 Å]", "Pd1 and Pd2": "4 Si at 2.50 Å, 4 Pd at 3.05 Å and 4 La at 3.31 Å", "Pd3": "3 Si (1 at 2.45 and 2 at 2.51 Å), 2 Zn at 2.51 Å and 4 La at 3.27 Å", "Zn": "4 Pd at 2.51 Å, 4 Si at 3.05 Å and 4 La at 3.28 Å", "Si1": "4 Pd at 2.51 Å, 4 Zn at 3.05 Å and 4 La at 3.28 Å", "Si2": "5 Pd (1 at 2.45 and 4 at 2.50 Å) and 4 La at 3.30 Å [1 more La at 3.78 Å]"}, "shortest_distances_of_other_pairs_Å": {"Si–Si": 3.95}, "lowest_mixture_of_other_formulas": [{"formula": "La2Pd3Si3", "space_group": "Pmmn", "share_of_atoms": 0.8, "formation_energy_eV_per_atom": -0.981, "structure_is_from": "OQMD"}, {"formula": "PdZn", "space_group": "P4/mmm", "share_of_atoms": 0.2, "formation_energy_eV_per_atom": -0.596, "structure_is_from": "the Materials Project"}], "energy_above_that_mixture_meV_per_atom": 7}, "notes_on_the_results": {"notes": ["The formation energy is relative to double hcp La, fcc Pd (ferromagnetic in r²SCAN, unlike the real metal; the moments lower that metal by about 10 meV per Pd atom), hcp Zn and diamond Si.", "The relaxed crystal is itself among the listed phases, one from Alexandria.", "No lower state came from starting with parallel or opposed spins."]}, "run_times": {"relaxation_and_ground_state": ["The learned potential PET-MAD, first guess at the structure, which DFT may not use (10 atoms): 18 s on 4 vCPUs (Intel Xeon).", "r²SCAN single point, 8 runs (10 atoms): from 12 s (196 k-points, light settings) to 33 s (192 k-points, spin-polarised, light settings) on 4 vCPUs (AMD EPYC), summing to 2.8 min.", "r²SCAN single point, 4 runs (20 atoms, spin-polarised, light settings): from 15 s (98 k-points) to 36 s (96 k-points) on 16 vCPUs (AMD EPYC), summing to 88 s.", "r²SCAN relaxation (10 atoms, 196 k-points, 4 steps): 21 s on 4 vCPUs (AMD EPYC).", "r²SCAN single point with band energies (10 atoms, 256 k-points, bands at 126 k-points): 16 s on 16 vCPUs (AMD EPYC).", "Together these used 41 vCPU-minutes."]}}